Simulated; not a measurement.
{"material": "amorphous Hf₂Y₂O₇ on Si", "family": "amorphous insulators on silicon, germanium and other cubic channels", "design": {"channel": "Si", "host": "Y", "guest": "Hf", "share": 0.5, "nitrogen": 0}, "what": "band alignment of amorphous Hf₂Y₂O₇ and Si(001), as the mean of 10 stacks", "method": "A stack is periodic, with two abrupt interfaces on Si(001), and has no native oxide, interlayer, hydrogen or fixed charge. The insulator has just enough extra anions to take the electrons of the faces' cut bonds. The insulator was melted and quenched between the faces by the learned potential PET-MAD, with every mass set to 25 u, under restraints that keep the channel whole, its back bonds free of anions, the anions apart and the film unpolarised. Then r²SCAN relaxed it for up to about eight steps at one k-point, with the channel's inner planes held, and lined up the two sides by the potentials at their atoms. The insulator's edges are medians over 6 cells of the glass alone, which PET-MAD quenched and r²SCAN relaxed. They are from PBE0 with 1/ε∞ of exact exchange, in one snapshot of PET-MAD's zero-point and 300 K vibrations. The channel's edges are HSE06's at r²SCAN's lattice, with the valence edge raised as spin–orbit coupling raises r²SCAN's. The code is our DFT code, but for the channel's lattice and spin–orbit shift and the glass's ε∞, which are VASP's. The optical permittivity is from r²SCAN in VASP.", "check_against_measurements": {"summary": "This method failed its check, against internal photoemission from one group on 12 channels and photoemission from seven groups on silicon. Between channels, a change in the insulator's conduction edge over the channel's valence edge was 0.68 eV off (root mean square), where 0.5 was allowed and predicting no change gives 0.70. A change of insulator was 0.69 eV off for electrons, against 0.64, and 0.87 for holes, against 0.92. Without silica, both were about twice as far off as predicting no change. Against internal photoemission, the conduction edges of insulators other than silica lay 0.5 eV too low on silicon, on average, and 0.5 eV too high on germanium. Barriers for holes were 0.7 eV too high on average, and Al₂O₃'s and HfO₂'s on silicon 0.9 to 2.3 eV too high. Nine of the alloy channels weren't compared, SiGe among them. The channel's gap, which the barrier for electrons subtracts, is unchecked, as are the density, the permittivity and the bonds.", "properties": {}}, "caveats": ["The potential feels no long-range field, and it sets where the ions near the interface end up, and so the interface's dipole. Melting eight pairs again in r²SCAN moved their mean barriers by up to 0.7 eV, and the standard errors leave that out.", "A stack has a gap if r²SCAN gives it over 0.3 eV at its one k-point. The others are averaged in, and the mean is unsound if they are the majority.", "By our own rule, a cell is partly crystallised if its cations' strongest Bragg peak is over half a perfect crystal's. Glassy ones have 0.15 to 0.4 of it, and some lie between.", "The hybrid's gaps of these glasses can miss those of real films by about 2 eV either way. Silica's is 9.9 eV against a measured 8.9 (Afanas'ev and Stesmans, 2000)."], "against_photoemission": "This very pair wasn't compared. In the check's Al₂Hf₂O₇ on Si, the insulator's conduction edge over the channel's valence edge is 0.76 eV below one group's measured value, and the barrier for holes is 1.77 eV above one group's measured value. In the check's HfO₂ on Si, the insulator's conduction edge over the channel's valence edge is 0.65 eV below the median of 3 series of measurements (whose values span 0.1 eV), and the barrier for holes is 1.12 eV above the median of 6 series of measurements (whose values span 0.6 eV). In the check's Hf₀.₇Si₀.₃O₂ on Si, the insulator's conduction edge over the channel's valence edge is 0.37 eV below the median of 2 series of measurements (whose values span 0.5 eV), and the barrier for holes is 1.20 eV above the median of 2 series of measurements (whose values span 0.6 eV). In the check's Hf₀.₉Si₀.₁O₂ on Si, the insulator's conduction edge over the channel's valence edge is 0.25 eV below one group's measured value, and the barrier for holes is 0.63 eV above one group's measured value. In the check's Y₂O₃ on Si, the insulator's conduction edge over the channel's valence edge is 0.13 eV below the median of 2 series of measurements (whose values span 0.4 eV), and the barrier for holes is 0.14 eV below the median of 2 series of measurements (whose values span 0.8 eV). This design may miss by another amount.", "percent_of_stacks_with_a_gap": 100.0, "channel_gap_ev": 1.117, "values": {"electron_barrier_ev": 1.878, "hole_barrier_ev": 3.19, "insulator_gap_ev": 6.184, "density_g_cm3": 7.044, "optical_permittivity": 3.93}, "standard_errors_of_sampling": {"electron_barrier_ev": 0.11, "hole_barrier_ev": 0.06, "insulator_gap_ev": 0.122, "density_g_cm3": 0.071, "optical_permittivity": 0.045}, "standard_deviation_between_stacks_ev": 0.143, "with_the_glass_edges_from": {"r2scan": {"electron_barrier_ev": 1.134, "hole_barrier_ev": 2.204}, "hse06": {"electron_barrier_ev": 1.459, "hole_barrier_ev": 2.912}, "dielectric_dependent_pbe0_at_rest": {"electron_barrier_ev": 1.827, "hole_barrier_ev": 3.327}}, "partly_crystallised_but_counted_with_the_rest": {"stacks": "0 of 10", "cells_of_the_glass": "0 of 6"}, "definitions": "The barrier for holes is the channel's valence edge less the insulator's, and that for electrons is the insulator's conduction edge less the channel's. By our own rule, the glass's valence edge passes over one filled level for every 20 anions, which in oxides usually puts it 0.2 to 0.7 eV under the highest, and with nitrogen can put it further. Its conduction edge passes over up to as many empty levels that are spread over fewer than ten atoms.", "run_times": ["r²SCAN and HSE06 on the channel's crystal in our DFT code (8 atoms): 26 s on 16 vCPUs (Intel Xeon).", "melt, quench and vibrations of the glass with PET-MAD, 6 runs (99 atoms): 831 to 927 s each on 4 vCPUs (Intel Xeon).", "r²SCAN relaxation of the glass in our DFT code, 6 runs (99 atoms): 112 to 301 s each on 16 vCPUs (AMD EPYC, Intel Xeon).", "levels of the glass in our DFT code, once with HSE06 and twice with dielectric-dependent PBE0, 6 runs (99 atoms): 342 to 863 s each on 16 vCPUs (AMD EPYC, Intel Xeon).", "melt and quench of the insulator on the channel with PET-MAD, 10 runs (214 atoms): 691 to 1,792 s each on 16 vCPUs (AMD EPYC, Intel Xeon).", "r²SCAN relaxation of the stack in our DFT code, 10 runs (214 atoms): 121 to 321 s each on 16 vCPUs (AMD EPYC, Intel Xeon)."]}